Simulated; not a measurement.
{"formula": "MgH4C4O6", "space_group": "I222", "property": "elastic stiffness", "method": {"name": "r²SCAN, from the stresses under strains of about 1% with the atoms relaxed, at 0 K", "program": "dft", "known_error": "In our tests of r²SCAN on semiconductors and insulators without moments, the bulk modulus was typically 6% from the measured one (167 crystals), and the shear modulus 4%, mostly too high (57)."}, "notes": ["The constants are the independent ones, in Voigt's notation, with x along a and y in the plane of a and b.", "The first three moduli are a polycrystal's, as Hill's means of Reuss's and Voigt's bounds, and they give the sound speeds and the Debye temperature. The hydrostatic bulk modulus is a single crystal's, in the limit of zero pressure. The minimum conductivity is Cahill's estimate of what vibrations alone would carry in the same solid fully disordered, at high temperature, and isn't the crystal's.", "Cahill's estimate counts every atom, as if the stiff vibrations within a molecule carried heat like the rest, so it may be far too high.", "An elastically stable crystal can still have unstable vibrations.", "The remaining notes are on the crystal's structure and ground state.", "Another structure of this formula may hold other molecules, as an isomer does, and then isn't a form of the same compound.", "The gap in r²SCAN is typically 20 to 30% too narrow, by our tests."], "caution": "The crystal's structure or ground state is in some doubt; see the notes after the results.", "structure": {"cell": {"a": 5.014, "b": 9.224, "c": 11.443}, "sites": [["Mg", "4i", 0, 0, 0.2143], ["H", "8k", 0.1712, 0.3632, 0.0775], ["H", "8k", 0.13, 0.3402, 0.6188], ["C", "8k", 0.0478, 0.2673, 0.0639], ["C", "8k", 0.195, 0.2774, 0.8571], ["O", "8k", 0.192, 0.1372, 0.0895], ["O", "8k", 0.1977, 0.1014, 0.3466], ["O", "8k", 0.2194, 0.3392, 0.3117]], "relaxed_in": "r²SCAN", "starting_structure": "a measured one from the Crystallography Open Database"}, "values": {"bulk_modulus_GPa": 49.2, "shear_modulus_GPa": 30.0, "young_modulus_GPa": 74.7, "poisson_ratio": 0.25, "elastically_stable": true, "elastic_constants_GPa": {"C11": 56.7, "C12": 33.0, "C13": 28.7, "C22": 116, "C23": 34.2, "C33": 103, "C44": 29.9, "C55": 30.0, "C66": 34.6}, "density_g_per_cm3": 2.16, "hydrostatic_bulk_modulus_GPa": 46.5, "bulk_modulus_bounds_GPa": [46.5, 52.0], "shear_modulus_bounds_GPa": [29.0, 30.9], "universal_anisotropy_index": 0.44, "bulk_over_shear_modulus": 1.64, "young_moduli_along_x_y_z_GPa": [43.4, 93.1, 85.6], "linear_compressibilities_along_x_y_z_per_TPa": [13.2, 3.44, 4.88], "longitudinal_sound_speed_km_per_s": 6.42, "transverse_sound_speed_km_per_s": 3.72, "mean_sound_speed_km_per_s": 4.13, "debye_temperature_K": 595, "minimum_lattice_thermal_conductivity_W_per_m_K": 1.8}, "ground_state": {"method": "r²SCAN", "program": "dft", "energy_above_hull_meV_per_atom": 146, "magnetic_order": "none"}, "notes_on_the_results": {"notes": ["The remaining notes are on the crystal's structure and ground state.", "Its volume ends 7% smaller than in the measured structure from which it began, which is beyond the usual error.", "Another structure of this formula, a measured one (COD 4504376) in space group C2/c, lies 9 meV per atom below the crystal."]}, "run_times": {"this_property": ["r²SCAN relaxation in a fixed cell for the elastic constants, 7 runs (30 atoms, 80 k-points): from 9 s (2 steps) to 34 s (7 steps) on 16 vCPUs (AMD EPYC), summing to 3.1 min."]}}